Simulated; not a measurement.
{"formula": "SrMg3SiN4", "space_group": "I4_1/a", "property": "point defect", "of": {"defect": "Al on Si's site"}, "method": {"name": "HSE06 supercell at one k-point, with the atoms held where r²SCAN left them after a search in PBEsol, and corrected for its size", "program": "VASP 6.6.1, with our DFT code for the band gap and the permittivities, and pydefect 0.10.1 for the correction", "known_error": "Only two deep acceptors' levels were checked, which were 0.06 and 0.13 eV deeper than measured; it binds localised holes less deeply than our study in r²SCAN, by up to 2 eV in the widest gaps."}, "notes": ["Charges from +1 to −1 were calculated, in a supercell of 72 atoms whose images lie 10.6 Å apart. There, at one mean-value k-point, away from Γ, VASP relaxed ten defect structures with PBEsol, and then, with r²SCAN, the best at each charge that the defect held. A relaxation stops, often at its first step in the second functional, once it is predicted to gain under 4 meV more in the first or 8 meV in the second, and that gain is counted. One that runs out of steps may have up to 50 meV left. The size correction (after Kumagai and Oba) uses a static permittivity of 16.7 to 17.1 by axis.", "Only the nearest neighbours are listed, so longer bonds may be left out.", "The remaining notes are on the crystal's structure and ground state.", "The gap in r²SCAN is typically 20 to 30% too narrow, by our tests."], "caution": "Some of these results are doubtful; see the notes after them.", "values": {"host_band_gap_eV": 3.76, "stable_charges": [0, -1], "further_charges_may_be_stable": true, "transition_levels": [{"charges": "0/-1", "above_valence_band_eV": 0.35, "below_conduction_band_eV": 3.42}]}, "structure": {"origin_choice": 2, "cell": {"a": 11.519, "c": 13.543}, "sites": [["Sr", "16f", 0.2393, 0.0113, 0.3248], ["Mg", "16f", 0.0032, 0.3898, 0.8204], ["Mg", "16f", 0.0213, 0.4104, 0.5604], ["Mg", "16f", 0.0264, 0.4044, 0.0621], ["Si", "16f", 0.0358, 0.427, 0.3064], ["N", "16f", 0.0436, 0.096, 0.4171], ["N", "16f", 0.0531, 0.0767, 0.2001], ["N", "16f", 0.0804, 0.0749, 0.6856], ["N", "16f", 0.0934, 0.086, 0.9485]], "relaxed_in": "r²SCAN", "starting_structure": "a measured one from the Crystallography Open Database"}, "ground_state": {"method": "r²SCAN", "program": "our DFT code", "energy_above_hull_meV_per_atom": 0, "magnetic_order": "none"}, "notes_on_the_results": {"notes": ["VASP then ran HSE06 on two of the defect's structures and on the perfect cell, with the atoms held. Those are the states that were stable in r²SCAN or might become so, and the hybrid hasn't tested any other charge. The valence-band top is the perfect cell's highest level, moved by r²SCAN's step from its k-point to the true top, and the gap of 3.8 eV is HSE06's by our DFT code.", "As the Fermi level rises through the gap, the defect's charge goes from 0 to −1. (0/−1) lies 0.35 eV above the valence-band top and 3.42 eV below the conduction-band bottom. No positive state was found to be stable in the gap (but no starting structure put a second hole into the first one's distortion).", "Counting from the valence-band top, the study from r²SCAN's energies, in the same gap, has (0/−1) at 0.60 eV. That study's energy at a charge of 0 isn't plain r²SCAN's, whose self-interaction tends to spread a carrier. The trapped hole's energy is taken from its orbital, as calculated in the same structure without that carrier.", "At a charge of −1, it has 4 N at 1.88 to 1.91 Å, where Si had 4 N at 1.77 Å. At a charge of 0, with one unpaired electron and 47% of the atoms' spin on one N, it has 4 N at 1.87 to 1.92 Å, where Si had 4 N at 1.77 Å.", "With self-interaction taken out, the study in r²SCAN traps a hole 0.60 eV from the valence-band top, at a charge of 0. Methods can differ by half an eV or more on such a carrier, even on one structure.", "HSE06 often makes so wide a gap too narrow, by a few tenths of an eV or, in the widest, by over 2 eV, so levels may lie further from one edge or both than is given, and one just inside the true gap may be missed."]}, "run_times": {"this_property": ["Our DFT code, r²SCAN single point (72 atoms, 16 k-points): 28 s on 4 vCPUs (Intel Xeon 6975P-C).", "Our DFT code, HSE06 single point with band energies (72 atoms, 2×2×2 k-mesh, bands at 2 k-points): 3.5 min on 32 vCPUs (AMD EPYC).", "Our DFT code, r²SCAN single point with band energies (72 atoms, 3×3×3 k-mesh, bands at 4 k-points): 13 s on 16 vCPUs (AMD EPYC).", "Our DFT code, r²SCAN DFPT Γ-point phonons, permittivity and Born charges with their ground state (72 atoms, 16 k-points, further k-points of its own for the field's response): 5.7 min on 16 vCPUs (AMD EPYC).", "pydefect, finite-size charge corrections, 17 runs: 2 to 3 s each on 4 vCPUs (AMD EPYC), summing to 40 s.", "Its runs, timed or not, include those on the perfect crystal, and the semilocal search for the defect's structures."]}}